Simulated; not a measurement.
{"formula": "Ba3NpN4", "space_group": "Pmn2_1", "property": "magnetic ordering temperature, exchange couplings and magnons", "method": {"name": "r²SCAN fit to collinear orders' energies, with a classical Monte Carlo", "program": "The DFT code and UppASD 6.0.2", "known_error": "Our tests had too few crystals with such spins to give its error."}, "notes": ["The couplings are from the energies of collinear orders, with the relaxed crystal held. 13 runs were made, in cells of up to 32 atoms. The k-meshes have 32 to 64 points.", "The Curie–Weiss temperature is much rougher than an ordering temperature, and can have the wrong sign where couplings compete.", "With the same couplings, quantum spins S would have mean-field and Curie–Weiss temperatures (S + 1)/S times as large as these classical ones.", "The remaining notes are on the crystal's structure and ground state.", "A partly filled 5f shell has several states in r²SCAN, and a calculation can end in one that is up to 0.1 eV per atom above the lowest, with another gap and another ranking of the magnetic orders.", "The ground state's moments on neptunium are the spins alone, without the orbital moments that spin–orbit coupling brings. The real moments on neptunium, and their order, may be quite different, or they may vanish.", "r²SCAN puts the filled 5f levels of neptunium too high and the empty ones too low, so the real gap may be much wider than r²SCAN's.", "With spin–orbit coupling a gap in r²SCAN is usually too narrow, so it needn't be nearer the real one than the gap without.", "r²SCAN can choose the wrong magnetic order, or give one to a crystal that really has none."], "caution": "Some of these results are doubtful; see the notes after them.", "structure": {"cell": {"a": 10.995, "b": 5.489, "c": 5.462}, "sites": [["Ba", "2a", 0, 0.243, 0], ["Ba", "4b", 0.2498, 0.7459, 0.0008], ["Np", "2a", 0, 0.7292, 0.5187], ["N", "2a", 0, 0.3449, 0.4955], ["N", "2a", 0, 0.7347, 0.9063], ["N", "4b", 0.1804, 0.753, 0.4995]], "relaxed_in": "r²SCAN", "starting_structure": "a calculated one from the Alexandria database"}, "values": {"neel_temperature_K": null}, "ground_state": {"method": "r²SCAN", "program": "dft", "energy_above_hull_meV_per_atom": 6, "magnetic_order": "antiferromagnetic"}, "notes_on_the_results": {"notes": ["Because of the f moments of Np, none of the figures below is given as a value.", "They are fitted to E = −Σ J e·e over pairs of unit vectors, so a positive J favours parallel spins. There are 5 couplings, out to 7.7 Å, which take in those of longer bonds. Of the couplings, 3 are too small to tell from none, and taken as none. The fit has no separate term for one bond within that reach, at 7.74 Å, so its coupling is either missing or taken in by others. The fit misses the energies by 0.08 meV per spin, where those energies span 8.7 meV per spin. The spins are Np 1.0 μB, by the orders' net moments. Spin–orbit coupling is left out, and the functional describes the f moments of Np badly, so what follows may be far from the truth.", "The chief couplings in meV, each with the first atom's number of such neighbours and how their spins lie: Np–Np −2.27 (2 at 5.46 Å, opposed), −2.07 (2 at 5.49 Å, opposed).", "All of one atom's couplings add up to: Np +8.68 meV. In such a sum each counts as positive where it favours this order. In the model, parallel spins lie 8.7 meV per spin above this order, with the structure held.", "In the model this order is stable against every small turn, so no spiral, canting or other order lies lower.", "In a classical Monte Carlo (UppASD) it orders at 14 K, against 34 K in mean field. In one direction its order has next to no stiffness, since its layers or chains are hardly coupled or since couplings cancel, and a lone layer or chain of such spins never quite orders. So the Monte Carlo's figure is only an estimate: the temperature at which the order spreads across the finite sample that was simulated, or across one of its layers. Whether and where the real crystal orders would depend on its anisotropy and on quantum fluctuations, which are left out. The Curie–Weiss temperature is −34 K for these classical spins.", "Magnons, by UppASD's linear spin-wave theory without anisotropy: their band is 17 meV wide, and long waves travel at 10 km/s in the fastest direction. The long waves' speed in the slowest direction couldn't be settled."]}, "run_times": {"this_property": ["r²SCAN single point, 12 runs (spin-polarised): from 35 s to 3.2 min (both of those: 32 atoms, 32 k-points) on 16 vCPUs, summing to 17 min.", "r²SCAN single point (16 atoms, 64 k-points, spin-polarised): 2.3 min on 4 vCPUs (Intel Xeon).", "UppASD, classical Heisenberg Monte Carlo temperature scan with the model's ground state and spin waves (4 spins and 8 couplings per cell, supercells of some thousands of spins): 28 s on 16 vCPUs (Intel Xeon).", "Together these used 4.9 vCPU-hours."]}}